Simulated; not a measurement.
{"formula": "La6P3TeSe2", "space_group": "C2/m", "property": "orbital make-up of the electronic states", "method": {"name": "r²SCAN+rVV10, with Löwdin's projections of the states", "program": "our DFT code", "known_error": "In our tests on 61 crystals, our DFT code and VASP agreed within 0.05 eV on a centre and 1 point on a share nine times in ten, but another choice of orbitals often changes a share by 10 to 60% of itself, and typically moves a centre by 0.1 eV, or by 0.3 for an early metal's d and 0.7 for a metal's p."}, "notes": ["Our DFT code projects the states on free atoms' orbitals, made orthogonal by Löwdin's method, and our own script averages over energy, so counts and shares are approximate.", "A shell's centre is the mean energy of the middle 80% of its filled states, over all its element's atoms, and its marks are the means around their 10% and 90% points. Its count includes its share of the bonds, so a formally empty shell has one too.", "Energies are from the Fermi level, and states are counted down to −12 eV, or −17 for La 5d, P 3p, Te 5s, Te 5p and Se 4p. A shell may have gaps between its marks, so its centre is a mean and needn't be a level. Weight in a distant band can pull a mark far out, and the centre too.", "Densities of states are of both spins, and are converged to about 5%, except beside narrow peaks and in dips. Those at the Fermi level are averaged over about 0.1 eV, so beside a steep edge they take in its tail.", "The rest of the states lies in shells that aren't named, such as most elements' outer s, or in no orbital, as between the atoms. Most metals' empty p shells aren't projected on, so their neighbours' counts and shares take in part of that weight.", "The d shell of La is wide enough to take in part of the neighbours' states, so its weight in the filled states and at the Fermi level can be too high.", "The f shell of La is empty in the free atom, so its count is mixed in from other states, and its weight in the filled states and at the Fermi level depends much on the projection.", "These states are calculated without spin–orbit coupling, which would split Se 4p and Te 5p."], "values": {"filled_shells": {"La 5d": {"electrons_per_atom": 2.0, "centre_eV": null, "lower_mark_eV": null, "upper_mark_eV": -0.4}, "La 4f": {"electrons_per_atom": 0.2, "centre_eV": -2.37, "lower_mark_eV": -5.0, "upper_mark_eV": -0.2}, "P 3p": {"electrons_per_atom": 3.8, "centre_eV": -2.61, "lower_mark_eV": -3.5, "upper_mark_eV": -2.2}, "Te 5s": {"electrons_per_atom": 1.6, "centre_eV": -11.93, "lower_mark_eV": -12.0, "upper_mark_eV": -11.6}, "Te 5p": {"electrons_per_atom": 4.4, "centre_eV": -3.65, "lower_mark_eV": -4.5, "upper_mark_eV": -2.4}, "Se 4p": {"electrons_per_atom": 4.6, "centre_eV": -4.0, "lower_mark_eV": -4.6, "upper_mark_eV": -2.9}}, "states_at_the_fermi_level_per_eV_per_atom": 0.4, "mean_states_per_eV_per_atom_in_ranges_from_the_fermi_level": {"−1.5 to 0 eV": 0.17, "−0.3 to 0 eV": 0.37, "0 to 0.3 eV": 0.4, "0 to 1.5 eV": 0.72}, "shares_at_the_fermi_level_percent": {"La 5d": 76, "La 4f": 11, "P 3p": 4, "Se 4p": 3, "Te 5p": 1, "the rest": 4}, "states_at_the_fermi_level_per_eV_per_atom_of_its_element": {"La 5d": 0.62, "La 4f": 0.093, "P 3p": 0.059, "Te 5s": 0.002, "Te 5p": 0.072, "Se 4p": 0.064}}, "structure": {"cell": {"a": 18.98, "b": 4.301, "c": 8.736, "beta": 104.36}, "sites": [["La", "4i", 0.163, 0, 0.092], ["La", "4i", 0.1743, 0, 0.5761], ["La", "4i", 0.4968, 0, 0.7702], ["P", "2a", 0, 0, 0], ["P", "4i", 0.3342, 0, 0.6681], ["Te", "2c", 0, 0, 0.5], ["Se", "4i", 0.3324, 0, 0.1659]], "relaxed_in": "r²SCAN+rVV10", "starting_structure": "a calculated one from the Alexandria database"}, "ground_state": {"method": "r²SCAN+rVV10", "program": "our DFT code", "energy_above_hull_meV_per_atom": 11, "magnetic_order": "none"}, "notes_on_the_results": {"notes": ["Part of La 5d lies far down, among the s bands, which pull its lower mark down to −8.4 eV, and can pull its centre too, which comes out at −3.11 eV, so neither is given as a value.", "Within 1.5 eV of the Fermi level the density of states, per eV and atom and averaged over about 0.1 eV, is highest (1.38) at the upper end of that range. Unaveraged, it is under 0.002, as in a gap or a very light band, from about −1.82 to −1.22 eV."]}, "run_times": {"this_property": ["Our DFT code, r²SCAN+rVV10 single point with density of states (12 atoms, 405 k-points, 2,048-point k-mesh for the density of states): 2.2 min on 16 vCPUs (AMD EPYC)."]}}